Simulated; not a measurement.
{"formula": "Y3NiIn3Ga2", "space_group": "P-62m", "property": "electric field gradients and quadrupole couplings", "method": {"name": "r²SCAN", "program": "our DFT code", "known_error": "In our tests on 74 crystals, 83 quadrupole couplings of various elements lay typically 10% from the measured ones, and within 25% four times in five, though small ones can be far off."}, "notes": ["The gradients are for atoms at rest. Vzz is the tensor's principal value of largest size. A coupling is the size of eQVzz/h, for the isotope's tabulated quadrupole moment Q (Stone, IAEA, INDC(NDS)-0833, 2021).", "Spin–orbit coupling is left out, which can move the gradients at and beside In. In our tests it moved some heavy elements' by next to nothing, and Bi's in Bi₂Se₃ by over half.", "The gradient at Ni is less sure than the known error says. In our repeats of gradients over 0.3 × 10²¹ V/m² that passed our other checks, our DFT code's and VASP's sizes differed by over a quarter at 17 of 48 sites of Ni and 12 of 44 of Ir, against 4% of all others."], "caution": "Some of these results are doubtful; see the notes after them.", "values": {"sites": {"Y": {"Vzz_1e21_V_per_m2": -3.72, "asymmetry": 0.24}, "Ni": {"Vzz_1e21_V_per_m2": 2.41, "asymmetry": 0.0, "isotope": "61Ni", "quadrupole_coupling_size_MHz": 9.43, "highest_NQR_line_MHz": 4.71}, "In": {"Vzz_1e21_V_per_m2": -9.43, "asymmetry": 0.35, "isotope": "115In", "quadrupole_coupling_size_MHz": 176, "highest_NQR_line_MHz": 29.1}, "Ga": {"Vzz_1e21_V_per_m2": -8.02, "asymmetry": 0.0, "Vzz_axis": "along c", "isotope": "69Ga", "quadrupole_coupling_size_MHz": 33.2, "highest_NQR_line_MHz": 16.6}}}, "structure": {"cell": {"a": 7.196, "c": 4.316}, "sites": [["Y", "3f", 0.4057, 0, 0], ["Ni", "1a", 0, 0, 0], ["In", "3g", 0.7567, 0, 0.5], ["Ga", "2d", "1/3", "2/3", 0.5]], "relaxed_in": "r²SCAN", "starting_structure": "a guess, made by putting other elements into another crystal's structure, and relaxing or resizing it with learned potentials"}, "ground_state": {"method": "r²SCAN", "program": "our DFT code", "energy_above_hull_meV_per_atom": 0, "magnetic_order": "none"}, "notes_on_the_results": {"notes": ["By Löwdin's projections, Ga's p orbital along the axis of Vzz holds 1.00 electrons, and the two across it 0.77 each on average. These counts move charge from anions to cations, so they compare only between sites with like neighbours, and to about 0.03 electron. In our tests such counts followed large changes of a gradient, but not always those of about 10%.", "At Y, Ni and In, a coarser mesh of k-points may change the gradient by up to a quarter, or by 0.04 × 10²¹ V/m² where it is small."]}, "run_times": {"this_property": ["Our DFT code, r²SCAN single point with electric field gradients (9 atoms, 2,736 k-points): 25 s on 16 vCPUs (AMD EPYC).", "Our DFT code, r²SCAN single point with electric field gradients (9 atoms, 1,215 k-points): 44 s on 4 vCPUs (AMD EPYC).", "Our DFT code, r²SCAN single point (9 atoms, 588 k-points): 37 s on 4 vCPUs (AMD EPYC).", "Together these used 12 vCPU-minutes."]}}